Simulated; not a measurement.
{"formula": "Li8SnO6", "space_group": "R-3", "property": "lattice thermal conductivity", "of": {"temperature_K": 300}, "method": {"name": "the phonons' Boltzmann equation with three-phonon, four-phonon and isotope scattering, and wave-like tunnelling between branches, on forces from r²SCAN", "program": "The DFT code, phono3py 4.13 and FourPhonon 1.3, with our own scripts for the force constants", "known_error": "In our test of r²SCAN near 300 K on 7 crystals with such strongly damped phonons, it was typically a factor of 1.4 from the measured value, and mostly too low."}, "notes": ["The conductivity is a mean over directions, for the perfect lattice as it is at 0 K, whether or not that survives to this temperature.", "The force constants were fitted to the forces in 92 randomly displaced supercells, with Born charges found by perturbation theory with r²SCAN.", "The strongest bonds set the cubic forces' share, which says little of a loosely held atom.", "The carriers' medians are weighted by the heat that each mode carries, and that of the free path needn't be the product of the other two. These medians follow whichever modes still carry the heat, so more scattering can raise them.", "Branches are counted from the lowest at each wavevector.", "The phonons' mesh has 441 wavevectors, and a listed mode's share of the heat is that of all its equivalent wavevectors together. The modes nearest Γ also stand for the longer waves that the mesh misses, so their shares, and those of the lowest frequencies, depend on the mesh.", "Tunnelling between branches is in the conductivity, and is left out of the shares of the heat and of the medians.", "The grains' walls are taken to scatter every phonon. The values by axis within one grain have the bulk crystal's tunnelling.", "An element's sites are numbered in the order in which the structure lists them.", "Wavevectors q are in the reciprocal axes of the conventional cell.", "The values leave out spin–orbit coupling.", "The remaining notes are on the crystal's structure and ground state.", "The gap in r²SCAN is typically 20 to 30% too narrow, by our tests."], "caution": "Some of these results are doubtful; see the notes after them.", "values": {"conductivity_W_per_m_K": 5.4, "conductivity_by_axis_W_per_m_K": {"a": 5.1, "b": 5.1, "c": 6.0}, "isotopically_pure_conductivity_W_per_m_K": 5.5, "conductivity_in_100_nm_grains_W_per_m_K": 4.2, "conductivity_by_axis_within_one_100_nm_grain_W_per_m_K": {"a": 4.0, "b": 4.0, "c": 4.6}, "frequency_below_which_heat_is_carried_in_100_nm_grains_cm-1": {"50%": 93, "90%": 294}, "percent_of_heat_by_the_lowest_three_branches_in_100_nm_grains": 84, "lattice_thermal_diffusivity_mm2_per_s": 1.6, "isochoric_heat_capacity_MJ_per_m3_K": 3.43, "heat_carriers": {"median_free_path_nm": 29, "median_speed_km_per_s": 4.5, "median_lifetime_ps": 5.6, "percent_of_heat_capacity_that_carries_half_the_heat": 0.53}, "frequency_below_which_heat_is_carried_cm-1": {"50%": 86, "90%": 213}, "percent_of_heat_by_frequency_cm-1": {"0 to 50": 9, "50 to 100": 55, "100 to 150": 22, "150 to 200": 3, "200 to 250": 1, "250 to 300": 2, "300 to 350": 2, "350 to 400": 2, "over 400": 4}, "percent_of_heat_by_branch": {"1": 24, "2": 36, "3": 29, "4": 0, "5": 0, "6": 1, "7 to 45": 10}, "modes_that_carry_the_most_heat": [{"branch": 2, "at": "q = (1/7, 0, 0)", "equivalent_wavevectors": 6, "frequency_cm-1": 53, "speed_km_per_s": 5.1, "lifetime_ps": 16, "percent_of_heat": 7.8}, {"branch": 3, "at": "q = (1/7, 0, 0)", "equivalent_wavevectors": 6, "frequency_cm-1": 73, "speed_km_per_s": 6.7, "lifetime_ps": 8.4, "percent_of_heat": 7.1}, {"branch": 3, "at": "q = (1/7, 0, 1/3)", "equivalent_wavevectors": 6, "frequency_cm-1": 93, "speed_km_per_s": 6.9, "lifetime_ps": 6.0, "percent_of_heat": 4.3}, {"branch": 3, "at": "q = (0, 1/7, 1/3)", "equivalent_wavevectors": 6, "frequency_cm-1": 92, "speed_km_per_s": 6.9, "lifetime_ps": 5.6, "percent_of_heat": 3.9}, {"branch": 3, "at": "q = (0, 0, 1/3)", "equivalent_wavevectors": 2, "frequency_cm-1": 54, "speed_km_per_s": 7.3, "lifetime_ps": 16, "percent_of_heat": 3.8}, {"branch": 2, "at": "q = (1/7, 0, 1/3)", "equivalent_wavevectors": 6, "frequency_cm-1": 55, "speed_km_per_s": 4.5, "lifetime_ps": 11, "percent_of_heat": 3.3}, {"branch": 1, "at": "q = (1/7, 0, 0)", "equivalent_wavevectors": 6, "frequency_cm-1": 37, "speed_km_per_s": 3.5, "lifetime_ps": 14, "percent_of_heat": 3.1}, {"branch": 2, "at": "q = (0, 1/7, 1/3)", "equivalent_wavevectors": 6, "frequency_cm-1": 55, "speed_km_per_s": 4.4, "lifetime_ps": 10, "percent_of_heat": 3.0}], "heat_capacity_weighted_anharmonic_linewidth_percent_of_frequency": 4.2, "cubic_forces_at_classical_thermal_displacements_percent_of_harmonic": 18, "four_phonon_percent_of_heat_carrying_phonons_scattering": 10, "tunnelling_percent_of_conductivity": 16}, "structure": {"cell": {"a": 5.44, "c": 15.24}, "sites": [["Li", "6c", 0, 0, 0.3449], ["Li", "18f", -0.0195, 0.3552, 0.1205], ["Sn", "3a", 0, 0, 0], ["O", "18f", -0.0125, 0.3039, 0.9188]], "relaxed_in": "r²SCAN", "starting_structure": "a measured one from the Crystallography Open Database"}, "ground_state": {"method": "r²SCAN", "program": "dft", "energy_above_hull_meV_per_atom": 0, "magnetic_order": "none"}, "notes_on_the_results": {"notes": ["The conductivity would be 11% higher without four-phonon scattering, and unchanged in the relaxation-time approximation.", "Our own correction for the longest sound waves, which phono3py's mesh samples poorly, gives 16% of the conductivity.", "Tunnelling isn't calculated again for the mean values without four-phonon scattering, with one isotope of each element and in grains, but is held at 0.86 W/(m K).", "By the fitted force constants, the lowest optical mode at Γ is 201 cm⁻¹, with 54% of its kinetic energy on O and 46% on Li (36% on Li1); and the lowest mode of the waves that double the cell, at q = (1/2, 0, 1/2), is 104 cm⁻¹, with 53% of its kinetic energy on Sn, 28% on O and 19% on Li.", "At 300 K its phonons are strongly damped. Heat then also shifts their frequencies, which is left out, and can change the value by a third or more.", "A separate calculation of its harmonic spectrum, by frozen waves, found no imaginary mode at its own wavevectors."]}, "run_times": {"this_property": ["Drawing of randomly displaced supercells: 2 s on 4 vCPUs (Intel Xeon).", "r²SCAN single point, 42 runs: from 6 s (75 atoms, 6 k-points) to 12 s (60 atoms, 12 k-points) on 16 vCPUs (AMD EPYC), summing to 6.2 min.", "r²SCAN single point, 54 runs: from 9 s (45 atoms, 6 k-points) to 21 s (60 atoms, 2×2×2 k-mesh) on 4 vCPUs (AMD EPYC), summing to 14 min.", "r²SCAN DFPT permittivity and Born charges with their ground state (15 atoms, 81 k-points, further k-points of its own for the field's response): 9 s on 16 vCPUs (AMD EPYC).", "phono3py and FourPhonon, phonon Boltzmann transport with three-phonon scattering and randomly sampled four-phonon processes, after a fit of force constants to given forces (15 atoms, 441 three-phonon q-points): 4.3 min on 16 vCPUs (Intel Xeon).", "Together these used 3.8 vCPU-hours."]}}